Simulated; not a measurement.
{"formula": "BaPaTaO6", "space_group": "P-31c", "property": "relaxed structure and formation energy", "method": {"name": "r²SCAN", "program": "dft", "known_error": "On compounds of Pa to Cm in our tests, with or without rVV10, it missed over 50 measured formation enthalpies by 0.07 to 0.08 eV per atom and 147 volumes by 2.2% on average. Its competing phases and elements may have used any of our builds. Put on one zero, their energies agreed within 0.13 meV per atom in nine of ten, but about one magnetic run in fifty ended in another state."}, "notes": ["A learned potential took the relaxation's first steps, and DFT finished it. No distortion of lower symmetry was looked for, except any that an order of spins or orbitals brings, so the crystal may be unstable against one.", "The values with spin–orbit coupling rest on a further run, with no atom moved. All the others leave it out. With Pa to Cm we haven't tested the coupling's effect on the formation energy against measurement, and it can differ much between functionals and between programs.", "The hull is built from a list of measured and predicted phases of these elements, in the same method. Most of those were relaxed by a learned potential and then loosely by DFT, which in a few left the potential's cell as it was.", "In our tests the cohesive energies of 22 transition metals missed by 0.4 eV per atom on average, and a compound carries its elements' errors in proportion.", "In our tests the cohesive energies of Th to Cm missed by up to 1 eV per atom.", "The formation energy is relative to bcc Ba, tetragonal Pa, bcc Ta and O₂ molecules.", "Our list of phases has no other structure of this formula, so none was compared.", "Few compounds of Pa have been made, so a missing competing phase is likelier than usual.", "Protactinium has no stable isotope, so this crystal is radioactive.", "Where empty 5f levels set the gap, that in r²SCAN can be far narrower than a hybrid functional's, and we haven't tested it against measurement.", "With spin–orbit coupling a gap in r²SCAN is usually too narrow, so it needn't be nearer the real one than the gap without."], "structure": {"cell": {"a": 5.678, "c": 11.064}, "sites": [["Ba", "2b", 0, 0, 0], ["Pa", "2c", "1/3", "2/3", 0.25], ["Ta", "2d", "2/3", "1/3", 0.25], ["O", "12i", 0.0232, 0.3944, 0.6503]], "relaxed_in": "r²SCAN", "before_relaxation": {"source": "a calculated one from the Alexandria database", "space_group": "P-31c", "cell": {"a": 5.712, "c": 11.251}, "sites": [["Ba", "2b", 0, 0, 0], ["Pa", "2c", "1/3", "2/3", 0.25], ["Ta", "2d", "2/3", "1/3", 0.25], ["O", "12i", 0.022, 0.3937, 0.6511]]}}, "values": {"formation_energy_eV_per_atom": -3.482, "energy_above_hull_meV_per_atom": 56, "cohesive_energy_eV_per_atom": 7.19, "band_gap_eV": 3.85, "gap_is_direct": false, "least_direct_gap_eV": 3.88, "density_g_per_cm3": 6.94, "volume_Å3_per_atom": 17.16, "magnetic_order": "none", "formation_energy_with_spin_orbit_eV_per_atom": -3.493, "band_gap_with_spin_orbit_eV": 3.54, "least_direct_gap_with_spin_orbit_eV": 3.55, "dimensions_of_bonding": 3, "is_polar": false, "nearest_neighbours_Å": {"Ta–O": 2.0, "Pa–O": 2.18, "Ba–O": 2.74}, "neighbours": {"Ba": "6 O at 2.74 Å [BaO₆ octahedron, angles 87 to 93°]", "Pa": "6 O at 2.18 Å [PaO₆ octahedron, angles 73 to 97°]", "Ta": "6 O at 2.00 Å [TaO₆ octahedron, angles 80 to 96°]", "O": "1 Ta at 2.00 Å, 1 Pa at 2.18 Å and 1 Ba at 2.74 Å"}, "shortest_distances_of_other_pairs_Å": {"Pa–Ta": 3.28}, "lowest_mixture_of_other_formulas": [{"formula": "BaPa2O6", "space_group": "P-3m1", "share_of_atoms": 0.5, "formation_energy_eV_per_atom": -3.792, "structure_is_by_analogy": true}, {"formula": "BaTa2O6", "space_group": "Pbam", "share_of_atoms": 0.5, "formation_energy_eV_per_atom": -3.283, "structure_is_by_analogy": true}], "energy_above_that_mixture_meV_per_atom": 56}, "notes_on_the_results": {"notes": ["Through its 6 O, Ba shares corners with 6 Pa and 6 Ta. Through its 6 O, Pa shares edges with 3 Ta, and corners with 6 Ba. Through its 6 O, Ta shares edges with 3 Pa, and corners with 6 Ba.", "No moments survive from a start with parallel spins.", "The band gap is indirect, from a point near k = (0.66, −0.33, 0.09) to Γ. The least direct gap lies at Γ. Here k is in the reciprocal axes of the conventional cell."]}, "run_times": {"relaxation_and_ground_state": ["The learned potential PET-MAD, first guess at the structure, which DFT may not use (18 atoms): 18 s on 4 vCPUs (AMD EPYC).", "r²SCAN single point, 3 runs (18 atoms): from 12 s (32 k-points) to 27 s (196 k-points) on 4 vCPUs (Intel Xeon), summing to 59 s.", "r²SCAN relaxation (18 atoms, 32 k-points, 6 steps): 25 s on 4 vCPUs (Intel Xeon).", "r²SCAN single point with band energies, 3 runs (18 atoms, 32 k-points): from 18 s (bands at 15 k-points) to 30 s (bands at 21 k-points) on 4 vCPUs (Intel Xeon), summing to 72 s.", "r²SCAN+SOC single point with band energies, 2 runs (18 atoms, 32 k-points): 12 s (bands at 9 k-points) and 14 s (with a search for the band edges over many further k-points) on 16 vCPUs (Intel Xeon).", "Together these used 19 vCPU-minutes."]}}